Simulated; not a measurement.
{"formula": "BaSn2S5", "space_group": "Pccn", "property": "surface energy and band edges", "of": {"face": "(0 1 0)", "termination": "half a plane of BaS, with S at 1.22 Å beneath it as cut"}, "method": {"name": "r²SCAN+rVV10 on a slab, with HSE06 for the band edges that are marked so", "program": "dft", "known_error": "In our tests on ten faces, ionisation energies were on average 0.4 eV off in HSE06 and 0.8 in r²SCAN, and up to 1.1 and 1.7 too low (MgO), and seven faces' affinities 0.3 and 0.4 eV off on average, and up to 0.9 and 1.2; the surface energy is untested."}, "notes": ["The band edges are the crystal's own, and leave out the face's states in the gap.", "The cut leaves half of one plane on each side, and a face that ends in a whole plane can have very different values.", "The cut breaks 10.6 Ba–S (3.20 to 3.54 Å) and 2.6 Sn–S (2.50 Å) bonds per nm², for the two new faces together.", "The slab is bare and stoichiometric. A learned potential (PET-OMat) chose its cut and starting positions, from which r²SCAN+rVV10 relaxed it, with its middle held. A reconstruction may have been missed.", "The values leave out spin–orbit coupling.", "The remaining notes are on the crystal's structure and ground state.", "The gap in r²SCAN+rVV10 is typically 20 to 30% too narrow, by our tests."], "caution": "Some of these results are doubtful; see the notes after them.", "values": {"surface_energy_J_per_m2": 0.62, "ionisation_energy_eV": 5.47, "electron_affinity_eV": 3.5, "ionisation_energy_hse06_eV": 5.82, "electron_affinity_hse06_eV": 3.32, "gap_at_face_eV": 1.4, "filled_surface_states_above_valence_top_eV": 0.3, "empty_surface_states_below_conduction_bottom_eV": 0.26, "tensile_surface_stress_averaged_over_directions_N_per_m": 0.7, "outer_atoms_move_out_from_slab_middle_A": {"Ba": -0.38, "S": 0.02}}, "structure": {"cell": {"a": 6.673, "b": 10.693, "c": 11.352}, "sites": [["Ba", "4c", 0.25, 0.25, 0.1979], ["Sn", "8e", 0.2463, 0.5597, 0.4716], ["S", "4d", 0.25, 0.75, 0.3438], ["S", "8e", 0.0499, 0.5287, 0.6505], ["S", "8e", 0.0708, 0.1357, 0.4364]], "relaxed_in": "r²SCAN+rVV10", "starting_structure": "a measured one from the Crystallography Open Database", "slab": {"atoms": 64, "thickness_A": 21.4, "surface_cell": {"a": 6.67, "b": 11.35, "gamma": 90.0}}}, "ground_state": {"method": "r²SCAN+rVV10", "program": "dft", "energy_above_hull_meV_per_atom": 6, "magnetic_order": "none"}, "notes_on_the_results": {"notes": ["Another cut of this face gives 0.56 J/m², as the mean of its two sides.", "Another cut of this face, which the learned potential puts about as low or lower, wasn't calculated to the end or failed a check."]}, "run_times": {"this_property": ["The learned potential PET-OMat, first guess at the structure, which DFT may not use (32 atoms): 11 s on 4 vCPUs (Intel Xeon).", "The learned potential PET-OMat, screening and relaxations of candidate slabs, 3 runs (at most 128 atoms): from 94 s (1 face) to 10 min (13 faces) on 16 vCPUs (AMD EPYC), summing to 14 min.", "r²SCAN+rVV10 relaxation in a fixed cell, 8 runs (6 k-points, cell with vacuum): from 23 s (32 atoms, 6 steps) to 2.0 min (96 atoms, 8 steps) on 16 vCPUs (AMD EPYC), summing to 6.7 min.", "r²SCAN+rVV10 single point, 6 runs (32 atoms): from 26 s (18 k-points) to 44 s (6 k-points, cell with vacuum) on 4 vCPUs, summing to 3.4 min.", "r²SCAN+rVV10 single point, 13 runs: from 10 s (32 atoms, 24 k-points) to 3.4 min (64 atoms, 45 k-points, cell with vacuum) on 16 vCPUs (AMD EPYC), summing to 9.0 min.", "r²SCAN+rVV10 single point with band energies, 5 runs: from 9 s (32 atoms, 18 k-points, bands at 1 k-point) to 2.7 min (96 atoms, 6 k-points, bands at 14 k-points, cell with vacuum) on 16 vCPUs (AMD EPYC), summing to 6.8 min.", "r²SCAN+rVV10 single point with band energies (32 atoms, 12 k-points, bands at 1 k-point): 23 s on 4 vCPUs (Intel Xeon).", "HSE06 single point with band energies (32 atoms, 12 k-points, bands at 3 k-points): 34 s on 32 vCPUs (AMD EPYC).", "HSE06 single point, 4 runs (cell with vacuum): from 46 s (32 atoms, 4 k-points) to 79 s (64 atoms, 2 k-points) on 16 vCPUs (AMD EPYC), summing to 4.0 min.", "Together these used 11 vCPU-hours.", "These runs were for 5 cuts of its faces together."]}}